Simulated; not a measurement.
{"formula": "BaSrHfNbO6", "space_group": "F-43m", "property": "relaxed structure and formation energy", "method": {"name": "r²SCAN", "program": "dft", "known_error": "On oxides and halides in our tests, it missed measured formation enthalpies by 0.07 eV per atom and volumes by 1% on average. Its competing phases and elements may have used any of our builds. Put on one zero, their energies agreed within 0.13 meV per atom in nine of ten, but about one magnetic run in fifty ended in another state."}, "notes": ["A learned potential took the relaxation's first steps, and DFT finished it. No distortion of lower symmetry was looked for, except any that an order of spins or orbitals brings, so the crystal may be unstable against one.", "The values with spin–orbit coupling rest on a further run, with no atom moved and the spins started along c. All the others leave it out.", "The hull is built from a list of measured and predicted phases of these elements, in the same method. Most of those were relaxed by a learned potential and then loosely by DFT, which in a few left the potential's cell as it was.", "In our tests the cohesive energies of 22 transition metals missed by 0.4 eV per atom on average, and a compound carries its elements' errors in proportion.", "The states at the Fermi level are averaged over about 0.1 eV.", "Our list of phases has no other structure of this formula, so none was compared.", "The relaxed crystal is itself among the listed phases, one from the Materials Project.", "Without a U, r²SCAN can turn an insulating oxide or halide with moments into a metal.", "r²SCAN can give a metal moments that are too large, or that the real one lacks, and can choose the wrong order."], "caution": "Some of these results are doubtful; see the notes after them.", "values": {"formation_energy_eV_per_atom": -3.329, "energy_above_hull_meV_per_atom": 54, "cohesive_energy_eV_per_atom": 6.7, "band_gap_eV": 0.0, "states_at_fermi_level_per_eV_per_atom": 0.24, "unenhanced_sommerfeld_coefficient_mJ_per_K2_per_mol_of_atoms": 0.56, "density_g_per_cm3": 7.09, "volume_Å3_per_atom": 13.87, "magnetic_order": "antiferromagnetic", "kind_of_order_is_decided_in_this_method": false, "net_moment_μB_per_formula_unit": 0.0, "formation_energy_with_spin_orbit_eV_per_atom": -3.329, "band_gap_with_spin_orbit_eV": 0.0, "states_at_fermi_level_with_spin_orbit_per_eV_per_atom": 0.24, "dimensions_of_bonding": 3, "is_polar": false, "nearest_neighbours_Å": {"Nb–O": 2.03, "Hf–O": 2.08, "Ba–O": 2.91, "Sr–O": 2.91}, "neighbours": {"Ba": "12 O at 2.91 Å [BaO₁₂ cuboctahedron]", "Sr": "12 O at 2.91 Å [SrO₁₂ cuboctahedron]", "Hf": "6 O at 2.08 Å [HfO₆ octahedron]", "Nb": "6 O at 2.03 Å [NbO₆ octahedron]", "O": "1 Nb at 2.03 Å, 1 Hf at 2.08 Å (Nb–O–Hf 180°), 2 Sr at 2.91 Å and 2 Ba at 2.91 Å"}, "shortest_distances_of_other_pairs_Å": {"Ba–Hf": 3.56, "Ba–Nb": 3.56, "Sr–Hf": 3.56, "Sr–Nb": 3.56}, "lowest_mixture_of_other_formulas": [{"formula": "BaNbO3", "space_group": "Pm-3m", "share_of_atoms": 0.5, "formation_energy_eV_per_atom": -3.116, "structure_is_from": "the Materials Project"}, {"formula": "SrHfO3", "space_group": "Pnma", "share_of_atoms": 0.5, "formation_energy_eV_per_atom": -3.652, "structure_is_from": "the Materials Project"}], "energy_above_that_mixture_meV_per_atom": 54}, "structure": {"cell": {"a": 8.217}, "sites": [["Ba", "4a", 0, 0, 0], ["Sr", "4b", 0.5, 0.5, 0.5], ["Hf", "4c", 0.25, 0.25, 0.25], ["Nb", "4d", 0.75, 0.75, 0.75], ["O", "24g", 0.5031, 0.25, 0.25]], "relaxed_in": "r²SCAN", "before_relaxation": {"source": "a calculated one from the Materials Project", "space_group": "F-43m", "cell": {"a": 8.297}, "sites": [["Ba", "4a", 0, 0, 0], ["Sr", "4b", 0.5, 0.5, 0.5], ["Hf", "4c", 0.25, 0.25, 0.25], ["Nb", "4d", 0.75, 0.75, 0.75], ["O", "24g", 0.5017, 0.25, 0.25]]}}, "notes_on_the_results": {"notes": ["Through its 12 O, Ba shares faces with 6 Sr, 4 Hf and 4 Nb, and corners with 12 Ba. Through its 12 O, Sr shares faces with 6 Ba, 4 Hf and 4 Nb, and corners with 12 Sr. Through its 6 O, Hf shares faces with 4 Ba and 4 Sr, and corners with 6 Nb. Through its 6 O, Nb shares faces with 4 Ba and 4 Sr, and corners with 6 Hf.", "The formation energy is relative to bcc Ba, fcc Sr (ferromagnetic in r²SCAN, unlike the real metal; the moments lower that metal by about 8 meV per Sr atom), hcp Hf, bcc Nb and O₂ molecules.", "The magnetic order is undecided, since the lowest states are too close to rank with confidence.", "Its electrons could fill whole bands, but these overlap the next by at least 1.07 eV."]}, "run_times": {"relaxation_and_ground_state": ["The learned potential PET-MAD, first guess at the structure, which DFT may not use (10 atoms): 16 s on 4 vCPUs (AMD EPYC).", "r²SCAN single point, 14 runs: from 5 s (10 atoms, 128 k-points, light settings) to 91 s (20 atoms, 432 k-points, spin-polarised) on 4 vCPUs, summing to 5.9 min.", "r²SCAN relaxation, 3 runs (10 atoms, 7×7×7 k-mesh, spin-polarised): from 7 s to 13 s (both of those: 4 steps) on 16 vCPUs (AMD EPYC), summing to 28 s.", "r²SCAN relaxation (10 atoms, 7×7×7 k-mesh, spin-polarised, 2 steps): 24 s on 4 vCPUs (Intel Xeon 6975P-C).", "r²SCAN single point with band energies (20 atoms, 432 k-points, bands at 98 k-points, spin-polarised): 4.0 min on 4 vCPUs (Intel Xeon Platinum 8488C).", "r²SCAN single point with density of states (20 atoms, 64 k-points, 512-point k-mesh for the density of states, spin-polarised): 65 s on 4 vCPUs (AMD EPYC 9R45).", "r²SCAN+SOC single point with density of states (20 atoms, 64 k-points, 512-point k-mesh for the density of states): 8 s on one H100 GPU.", "Together these used 54 vCPU-minutes and 8 s of an H100."]}}